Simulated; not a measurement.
{"formula": "Ca2GaBiP", "space_group": "P2_1/m", "property": "relaxed structure and formation energy", "method": {"name": "r²SCAN+rVV10", "program": "dft"}, "notes": ["A learned potential took the relaxation's first steps, and DFT finished it. No distortion of lower symmetry was looked for, except any that an order of spins or orbitals brings, so the crystal may be unstable against one.", "The values with spin–orbit coupling rest on a further run, with no atom moved. All the others leave it out.", "The hull is built from a list of measured and predicted phases of these elements, in the same method. Most of those were relaxed by a learned potential and then loosely by DFT, which in a few left the potential's cell as it was.", "Without spin–orbit coupling, which lowers free atoms of Tl, Pb, Bi and Po, the cohesive energy is too high.", "The states at the Fermi level are averaged over about 0.1 eV.", "A label such as Ca1 counts that element's sites, in the structure's order.", "Our list of phases has no other structure of this formula, so none was compared."], "caution": "Some of these results are doubtful; see the notes after them.", "values": {"formation_energy_eV_per_atom": -0.858, "energy_above_hull_meV_per_atom": 110, "cohesive_energy_eV_per_atom": 3.57, "band_gap_eV": 0.0, "states_at_fermi_level_per_eV_per_atom": 0.39, "unenhanced_sommerfeld_coefficient_mJ_per_K2_per_mol_of_atoms": 0.92, "density_g_per_cm3": 4.72, "volume_Å3_per_atom": 27.44, "magnetic_order": "none", "formation_energy_with_spin_orbit_eV_per_atom": -0.849, "band_gap_with_spin_orbit_eV": 0.0, "states_at_fermi_level_with_spin_orbit_per_eV_per_atom": 0.39, "dimensions_of_bonding": 3, "is_polar": false, "nearest_neighbours_Å": {"Ga–P": 2.29, "Ga–Bi": 2.75, "Ca–P": 2.79}, "neighbours": {"Ca1": "3 P (1 at 2.79 and 2 at 2.91 Å), 3 Ga (1 at 3.02 and 2 at 3.29 Å) and 2 Bi at 3.68 Å [1 more Bi at 4.19 Å]", "Ca2": "2 P at 2.83 Å (98° apart), 4 Bi (2 at 3.36, 1 at 3.42 and 1 at 3.83 Å), 3 Ga (2 at 3.62 and 1 at 3.71 Å) and 1 Ca at 3.77 Å", "Ga": "1 P at 2.29 Å and 2 Bi at 2.75 Å", "Bi": "2 Ga at 2.75 Å (102° apart) and 6 Ca at 3.36 to 3.83 Å [1 more Ca at 4.19 Å]", "P": "1 Ga at 2.29 Å and 5 Ca (1 at 2.79, 2 at 2.83 and 2 at 2.91 Å) [PGaCa₅ octahedron, angles 77 to 106°]"}, "lowest_mixture_of_other_formulas": [{"formula": "Ca11GaBi9", "space_group": "Iba2", "share_of_atoms": 0.467, "formation_energy_eV_per_atom": -1.006, "structure_is_by_analogy": true}, {"formula": "CaGa2P2", "space_group": "P6_3/mmc", "share_of_atoms": 0.271, "formation_energy_eV_per_atom": -0.814, "structure_is_from": "the Materials Project"}, {"formula": "Ca3GaP3", "space_group": "Pnma", "share_of_atoms": 0.214, "formation_energy_eV_per_atom": -1.203, "structure_is_by_analogy": true}, {"formula": "CaGa4", "space_group": "I4/mmm", "share_of_atoms": 0.049, "formation_energy_eV_per_atom": -0.43, "structure_is_from": "the Materials Project"}], "energy_above_that_mixture_meV_per_atom": 110}, "structure": {"cell": {"a": 7.182, "b": 4.273, "c": 9.347, "beta": 106.95}, "sites": [["Ca", "2e", 0.2181, 0.25, 0.4797], ["Ca", "2e", 0.2303, 0.25, 0.8859], ["Ga", "2e", 0.4955, 0.25, 0.2912], ["Bi", "2e", 0.7379, 0.25, 0.8299], ["P", "2e", 0.8238, 0.25, 0.3201]], "relaxed_in": "r²SCAN+rVV10", "before_relaxation": {"source": "a calculated one from the Alexandria database", "space_group": "P2_1/m", "cell": {"a": 7.313, "b": 4.33, "c": 9.389, "beta": 107.18}, "sites": [["Ca", "2e", 0.2119, 0.25, 0.4773], ["Ca", "2e", 0.2326, 0.25, 0.8846], ["Ga", "2e", 0.4941, 0.25, 0.2955], ["Bi", "2e", 0.7426, 0.25, 0.8284], ["P", "2e", 0.8204, 0.25, 0.3203]]}}, "notes_on_the_results": {"notes": ["In a separate calculation of its elastic constants at 0 K, a strain lowered the structure's energy, so it came out mechanically unstable. These values are for it undistorted.", "Through its 3 P, Ca1 shares edges with 3 Ca, and corners with 6 Ca (Ca–P–Ca 94 to 167°). Through its 2 P, Ca2 shares an edge with 1 Ca, and corners with 6 Ca (Ca–P–Ca 98 to 167°). That count leaves out Ga and Bi.", "The formation energy is relative to fcc Ca, α-Ga, rhombohedral Bi and black P (measured enthalpies usually start from red P or else from white P, which lies higher).", "No moments survive from a start with parallel spins. The first, coarse run had moments, which died in the relaxation."], "on_the_method": {"known_error": "On compounds with a large volume per atom in our tests, it missed measured formation enthalpies by 0.06 eV per atom and volumes by 1.7% on average. Its competing phases and elements may have used any of our builds. Put on one zero, their energies agreed within 0.13 meV per atom in nine of ten, but about one magnetic run in fifty ended in another state."}}, "run_times": {"relaxation_and_ground_state": ["The learned potential PET-MAD, first guess at the structure, which DFT may not use (10 atoms): 9 s on 4 vCPUs (Intel Xeon).", "r²SCAN+rVV10 single point, 2 runs (10 atoms): 9 s (120 k-points, light settings) and 11 s (36 k-points, spin-polarised) on 4 vCPUs (AMD EPYC).", "r²SCAN+rVV10 single point, 2 runs (10 atoms): 4 s (120 k-points, spin-polarised, light settings) and 6 s (320 k-points) on 16 vCPUs (AMD EPYC).", "r²SCAN+rVV10 relaxation (10 atoms, 140 k-points, spin-polarised, 8 steps): 25 s on 16 vCPUs (AMD EPYC).", "r²SCAN+rVV10 single point with band energies (10 atoms, 168 k-points, bands at 252 k-points): 19 s on 16 vCPUs (Intel Xeon).", "r²SCAN+rVV10 single point with density of states (10 atoms, 72 k-points, 576-point k-mesh for the density of states): 14 s on 16 vCPUs (Intel Xeon).", "r²SCAN+rVV10+SOC single point with density of states (10 atoms, 72 k-points, 576-point k-mesh for the density of states): 28 s on 16 vCPUs (AMD EPYC).", "Together these used 28 vCPU-minutes."]}}